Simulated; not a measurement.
{"formula": "Sc2.5Mn2.5Ge3", "space_group": "P6_3/mcm", "property": "random alloy", "of": {"alloy": "(Sc1-xMnx)5Ge3", "x": 0.5}, "method": {"name": "r²SCAN on a special quasirandom cell of 64 atoms, at 0 K and without the entropy of mixing", "program": "The DFT code, and icet 4.0 for the arrangement", "known_error": "We have no test on such alloys, and in our tests on eight alloys of two metals, the mixing energy missed the measured or fitted one by 17 meV per atom on average, and by 48 in Cu–Au."}, "notes": ["In our tests on metals, r²SCAN made strong magnets' moments 14% too large on average, and gave moments to many that have no magnetic order, which can also shift a mixing energy.", "Sc is spread evenly over 2 kinds of site, though real atoms may prefer one.", "The formation energy is relative to hcp Sc (ferromagnetic in r²SCAN, unlike the real metal; the moments lower that metal by about 40 meV per Sc atom), antiferromagnetic δ-Mn (lower in r²SCAN than its usual form) and diamond Ge."], "values": {"mixing_energy_meV_per_atom": 44.8, "interaction_parameter_eV_per_shared_site": 0.287, "formation_energy_eV_per_atom": -0.511, "net_spin_moment_μB_per_atom": 1.15, "mean_sizes_of_spin_moments_in_atomic_spheres_μB": {"Sc": 0.08, "Mn": 3.84, "Ge": 0.07}, "density_g_per_cm3": 5.44, "volume_Å3_per_atom": 17.86, "volume_above_vegards_law_percent": 5.8}, "structure": {"cell": {"a": 7.651, "c": 5.637}, "sites": [[{"Sc": 0.5, "Mn": 0.5}, "4d", "1/3", "2/3", 0], [{"Sc": 0.5, "Mn": 0.5}, "6g", 0.2422, 0, 0.25], ["Ge", "6g", 0.6066, 0, 0.25]], "relaxed_in": "r²SCAN", "starting_structure": "one between the relaxed Sc5Ge3 and Mn5Ge3, both begun in the structure of Sc5Ge3, which is a calculated one from the Materials Project"}, "ground_state": {"method": "r²SCAN", "program": "dft", "energy_above_hull_meV_per_atom": 142}, "notes_on_the_results": {"notes": ["Among measured and predicted phases the hull is of ScMnGe (Pnma) and ScMnGe2 (Pbam), and lies 97 meV per atom below the end members in this structure, from which the mixing energy is taken.", "The mixing energy takes the end members on the cell's own k-points, and would be 44.9 meV per atom with them on their usual meshes. In our tests on small cells of metals, the k-points left errors of up to 4 meV per atom in the mixing energy.", "The cell's spins were started in the ferromagnetic order that was found for Mn5Ge3. No other start was tried, so a lower state may exist, and a real alloy's spins may be disordered. The mixing energy is taken from each end member's own lowest state, which for Sc5Ge3 has no moments.", "The structure is the supercell's average, in Sc5Ge3's symmetry, and the atoms lie up to 0.30 Å from its sites. A learned potential took the relaxation's first steps, and DFT finished it."]}, "run_times": {"this_property": ["r²SCAN single point, 8 runs (16 atoms): from 24 s (6×6×6 k-mesh, light settings) to 61 s (150 k-points, spin-polarised, light settings) on 4 vCPUs, summing to 5.3 min.", "r²SCAN single point, 4 runs: from 6 s (16 atoms, 150 k-points, light settings) to 38 s (32 atoms, 108 k-points, spin-polarised, light settings) on 16 vCPUs, summing to 79 s.", "r²SCAN single point (16 atoms, 150 k-points, spin-polarised, light settings): 3 s on one H100 GPU.", "r²SCAN relaxation (16 atoms, 175 k-points, 5 steps): 30 s on 4 vCPUs (Intel Xeon Platinum 8259CL).", "r²SCAN single point with band energies (16 atoms, 175 k-points, bands at 92 k-points): 54 s on 4 vCPUs (Intel Xeon Platinum 8259CL).", "The learned potential PET-OMat, first guess at the structure, which DFT may not use (16 atoms): 10 s on 4 vCPUs (AMD EPYC).", "r²SCAN single point, 8 runs (16 atoms, spin-polarised): from 19 s to 34 s (both of those: 175 k-points, light settings) on 4 vCPUs (AMD EPYC), summing to 3.2 min.", "r²SCAN single point, 11 runs: from 12 s (16 atoms, 175 k-points, spin-polarised, light settings) to 8.4 min (64 atoms, 84 k-points, spin-polarised) on 16 vCPUs (AMD EPYC), summing to 14 min.", "r²SCAN relaxation, 5 runs (spin-polarised): from 23 s (16 atoms, 216 k-points, 6 steps) to 10 min (64 atoms, 48 k-points, 6 steps) on 16 vCPUs (AMD EPYC), summing to 13 min.", "r²SCAN single point with band energies (16 atoms, 480 k-points, bands at 104 k-points, spin-polarised): 30 s on 16 vCPUs (AMD EPYC).", "The learned potential PET-OMat, relaxations of the shaken end members, with the choice of their supercell (64 atoms): 27 s on 4 vCPUs (AMD EPYC).", "icet and the learned potential PET-OMat, search for a special quasirandom structure, and its relaxation to start DFT from (64 atoms): 29 s on 4 vCPUs (Intel Xeon).", "Together these used 8.4 vCPU-hours and 3 s of an H100.", "Its runs, timed or not, include those on its pure end members."]}}